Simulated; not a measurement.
{"formula": "ScMg2Ru", "space_group": "P4mm", "property": "orbital make-up of the electronic states", "method": {"name": "r²SCAN, with Löwdin's projections of the states", "program": "our DFT code", "known_error": "In our tests on 61 crystals, our DFT code and VASP agreed within 0.05 eV on a centre and 1 point on a share nine times in ten, but another choice of orbitals often changes a share by 10 to 60% of itself, and typically moves a centre by 0.1 eV, or by 0.3 for an early metal's d and 0.7 for a metal's p."}, "notes": ["Our DFT code projects the states on free atoms' orbitals, made orthogonal by Löwdin's method, and our own script averages over energy, so counts and shares are approximate.", "A shell's centre is the mean energy of the middle 80% of its filled states, over all its element's atoms, and its marks are the means around their 10% and 90% points. Its count includes its share of the bonds, so a formally empty shell has one too.", "Energies are from the Fermi level, and states are counted down to −12 eV, or −17 for Sc 3d. A shell may have gaps between its marks, so its centre is a mean and needn't be a level. Weight in a distant band can pull a mark far out, and the centre too.", "Densities of states are of both spins, and are converged to about 5%, except beside narrow peaks and in dips. Those at the Fermi level are averaged over about 0.1 eV, so beside a steep edge they take in its tail.", "The d shell of Sc is wide enough to take in part of the neighbours' states, so its weight in the filled states and at the Fermi level can be too high."], "caution": "Some of these results are doubtful; see the notes after them.", "values": {"filled_shells": {"Sc 3d": {"electrons_per_atom": 1.9, "centre_eV": -1.66, "lower_mark_eV": -3.1, "upper_mark_eV": -0.4}, "Ru 4d": {"electrons_per_atom": 7.8, "centre_eV": -1.74, "lower_mark_eV": -3.0, "upper_mark_eV": -0.7}}, "states_at_the_fermi_level_per_eV_per_atom": 0.45, "mean_states_per_eV_per_atom_in_ranges_from_the_fermi_level": {"−1.5 to 0 eV": 0.94, "−0.3 to 0 eV": 0.52, "0 to 0.3 eV": 0.43, "0 to 1.5 eV": 0.43}, "shares_at_the_fermi_level_percent": {"Sc 3d": 29, "Ru 4d": 20, "the rest": 51}, "states_at_the_fermi_level_per_eV_per_atom_of_its_element": {"Sc 3d": 0.53, "Ru 4d": 0.36}}, "structure": {"cell": {"a": 3.251, "c": 7.356}, "sites": [["Sc", "1a", 0, 0, 0], ["Mg", "1a", 0, 0, 0.3946], ["Mg", "1b", 0.5, 0.5, 0.6768], ["Ru", "1b", 0.5, 0.5, 0.1865]], "relaxed_in": "r²SCAN", "starting_structure": "a calculated one from the Alexandria database"}, "ground_state": {"method": "r²SCAN", "program": "our DFT code", "energy_above_hull_meV_per_atom": 56, "magnetic_order": "none"}, "notes_on_the_results": {"notes": ["Within 1.5 eV of the Fermi level the density of states, per eV and atom and averaged over about 0.1 eV, is highest (1.47) at −1.30 eV. It stays above half of that from −2.93 to −0.48 eV, which reaches beyond those 1.5 eV. Within 1.5 eV of the Fermi level it is lowest (0.39) at +1.40 eV.", "The rest of the states lies in shells that aren't named, such as most elements' outer s, or in no orbital, as between the atoms. At the Fermi level it is so large that the named shells are a poor description. Most metals' empty p shells aren't projected on, so their neighbours' counts and shares take in part of that weight."]}, "run_times": {"this_property": ["Our DFT code, r²SCAN single point with density of states (4 atoms, 605 k-points, 3,600-point k-mesh for the density of states): 54 s on 4 vCPUs (Intel Xeon)."]}}